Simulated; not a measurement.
{"step": "AlI3* → AlI2* + I*", "covered_by": "Al*, 24 in the cell, or 17.2 a nm²", "face": "Al₃Ta(110)", "about": "Part of a network of reactions for the thermal atomic layer deposition of Al3Ta on itself. The slab was cut from the crystal at rev-vdW-DF2's lattice (a = 3.846, c = 8.550 Å), and is 8.1 Å thick, with its lowest 57% of atoms held and Al outermost. In rev-vdW-DF2 it had the lowest surface energy of 23 endings of 9 low-index faces that aren't polar, each in its smallest cell, at chemical potentials midway between those of the film's equilibria with its two neighbouring solids. In rev-vdW-DF2's tests of this slab with Cl, CO and an adatom, a finer k-mesh than the energies' moved an energy of adsorption by up to 0.01 eV (0.7%), a wider cell (where the site was the same) by 0.01 eV (0.6%), and more held layers by 0.04 eV (2.3%), where the percentages are of those energies' mean size.", "method": "Plane-wave PAW DFT in our DFT code. rev-vdW-DF2 made the structures and vibrations, from starts that learned potentials proposed, and r²SCAN+rVV10, optB88-vdW and RPBE are single points on those structures. optB88-vdW is close kin to rev-vdW-DF2, so their agreement shows little. RPBE has no dispersion, so it binds large fragments too weakly, to the slab and to each other. A star marks what is adsorbed. Energies are electronic, with no zero-point energy unless they say so. PET-MAD ran with D3 dispersion. The slab is Al66Ta18, with its lowest 48 atoms held, in a cell of 1.40 nm² by 27.5 Å, with a dipole correction. Its k-mesh is 2×2 shifted for structures and 3×3 for energies, which are extrapolated from a Gaussian smearing of 0.2 eV. Each energy had a search for lower electronic states. rev-vdW-DF2's also tested for a magnet, and the other methods have spin only where it found one. In a bond or a structure the slab's atoms are marked (s) and the layer's (l), and z is from the slab's highest atom under the layer alone. Atoms count as bonded within 1.22 times the sum of their covalent radii plus 0.1 Å, and hollows of different stacking aren't told apart. Wavenumbers are with the slab held still, so by the reduced mass the stretch of a bond to one of its atoms is too low, by up to about half where that atom is much the lighter. The layer is held still too, so the stretch of a heavy atom's bond to one of its light atoms can be several times too low. The layer serves as the surface. Its atoms stay near their places in the lowest arrangement found in which all touch the slab, and none of the slab's moves by over about 1.8 Å. Each energy is taken against that layer alone. Whatever the equation names is added to the whole layer. Whether such a layer would form, or last at a process's temperature, isn't tested here. Each reactant and product is at its lowest found, in a cell of its own with the whole layer.", "the_layer_alone_in_rev-vdW-DF2": {"copies_by_their_bonds": {"Al to 1 Al": 12, "Al to 5 Al": 6, "Al to 4 Al and 1 Ta": 6}, "contacts_of_bonding_length_between_copies": {"Al–Al": 72}}, "search": "The learned potential PET-MAD began 18 scans and 40 guesses with the bonds half made, and refined the lowest. DFT tried 3 of its lowest paths, and a lower one may exist. Moves between sites are taken to be faster than the step.", "known_errors": ["Against 15 barriers of small molecules on Ru, Rh, Ir and NiAl, derived from measurements (three are those of functionals that match molecular beams, one of them RPBE), the mean absolute error was 0.41 eV (46% of the mean size) in rev-vdW-DF2, 0.50 (55%) in r²SCAN+rVV10, 0.35 (39%) in optB88-vdW and 0.16 (18%) in RPBE. On average rev-vdW-DF2 put the 7 from the gas 0.56 eV (77%) too low, the 5 splittings on the surface 0.29 eV (31%) too low and the 3 recombinations 0.28 eV (22%) too high. In rev-vdW-DF2, 29 differences between them of over 0.2 eV (0.87 on average) were 58% off, and 86% had the right sign. So rev-vdW-DF2 missed our pass mark (0.2 eV and 25%, with differences under 50% off and 85% right in sign). RPBE met it. Trends between faces are barely tested. No measured case had a halogen, a precursor or a large ligand, or was on Mo or a silicide.", "In all 26 whole reactions that were checked against tabulated enthalpies (of metal halides, carbonyls and RuO₄), all four methods put the way from the gaseous precursor to the film too far uphill, by a mean 1.6 to 1.9 eV a molecule (47% to 57% of the mean size). Their spread doesn't show this error, and how it's shared among the steps is unknown.", "That check is of clean faces. Among spectators only two values were checked, water's binding among O on Ru and CO's barrier to burning among O on Rh (with 0.44 of a layer, against the measured 0.5), and the mean absolute error was 0.18 eV (20% of the mean size) in rev-vdW-DF2, 0.33 (37%) in r²SCAN+rVV10, 0.18 (21%) in optB88-vdW and 0.27 (30%) in RPBE. These are too few for a pass.", "A lower arrangement may exist. A fragment that is no step's reactant has seldom had such a start.", "Of 161 random states and tops on covered faces, a search twice as long from another seed found one lower by over 0.1 eV for 29 (18%), by 1.12 eV at most, and only a higher one for 25. It found one for 1 of the 2 that had none.", "In 14 random cases with no spin in the narrower cells, VASP's r²SCAN+rVV10 gave the saddles' heights over their two ends within 0.008 eV of this program's on average (1.0% of their mean size), and 0.04 eV at worst."], "outcome": "The top is a saddle that was converged on DFT's forces, with a negative curvature along its mode. DFT relaxations from its two sides gave the structures before and after it. Those could stop at 0.05 eV/Å, so either may be a shelf and no true minimum.", "top_above_the_reactants_eV": {"covered": {"rev-vdW-DF2": 0.03, "r²SCAN+rVV10": 0.01, "optB88-vdW": 0.08, "RPBE": 0.02, "range": "0.07 eV, of values near zero (0.07 eV without RPBE)"}, "clean": {"rev-vdW-DF2": 0.33, "r²SCAN+rVV10": 0.35, "optB88-vdW": 0.28, "RPBE": 0.24}}, "top_above_the_free_molecule_eV": {"covered": {"rev-vdW-DF2": -1.55, "r²SCAN+rVV10": -1.41, "optB88-vdW": -1.58, "RPBE": -0.47, "range": "1.11 eV, 89% of their mean size (0.17 eV without RPBE)", "signs": "agree"}, "clean": {"rev-vdW-DF2": -2.33, "r²SCAN+rVV10": -2.39, "optB88-vdW": -2.32, "RPBE": -1.33}}, "rise_of_the_top_from_the_clean_face_eV": {"rev-vdW-DF2": 0.78, "r²SCAN+rVV10": 0.98, "optB88-vdW": 0.74, "RPBE": 0.86, "range": "0.24 eV, 29% of their mean size (0.24 eV without RPBE)", "signs": "agree"}, "rates": {"about": "By transition-state theory, at kT/h over the highest in free energy of the top and the two sides, with no tunnelling, diffusion or count of equivalent paths. Where two fragments meet, a constant is per site, and is to be multiplied by both coverages. The adsorbate's atoms vibrate harmonically on a rigid slab, with imaginary modes and those under 50 cm⁻¹ raised to that, which understates the entropy of what is loosely bound. They leave out the layer's own vibrations and the entropy of its arrangements. The products apart have no energy here, so no rise to them is counted.", "°C": [200, 300, 400], "forward": {"rev-vdW-DF2_zero_point_change_to_the_top_eV": -0.01, "rev-vdW-DF2_prefactor_over_the_top_at_300_°C_per_s": "2.3e+12", "log10_rate_constant_per_s": {"rev-vdW-DF2": [12.2, 12.2, 12.2], "r²SCAN+rVV10": [12.4, 12.4, 12.4], "optB88-vdW": [11.6, 11.7, 11.8], "RPBE": [12.2, 12.2, 12.3], "range": [0.8, 0.7, 0.6], "range_without_RPBE": [0.8, 0.7, 0.6]}}, "from_the_gas": {"about": "Of an ideal gas that is trapped at every collision, and then either leaves or takes this step, on 15 sites a nm².", "collisions_per_site_and_s_at_10_Pa": [4000.0, 3600.0, 3400.0], "log10_chance_per_collision": {"rev-vdW-DF2": [0.0, 0.0, 0.0], "r²SCAN+rVV10": [0.0, 0.0, 0.0], "optB88-vdW": [0.0, 0.0, 0.0], "RPBE": [-0.4, -0.8, -1.2], "range": [0.4, 0.8, 1.2], "range_without_RPBE": [0.0, 0.0, 0.0]}}}, "in_rev-vdW-DF2": {"apart": {"AlI3*": "Al to 2 Al; I to 1 Al (×2)", "I*": "I to 2 Al"}, "along_the_path": {"before": {"eV_against_the_top_on_the_structures_mesh": -0.02, "parting_Al1–I3_Å": 2.82, "bonded": "Al to 3 Al; I to 1 Al (×2)"}, "top": {"eV_against_the_top_on_the_structures_mesh": 0.0, "parting_Al1–I3_Å": 3.16, "bonded": "Al to 4 Al; I to 1 Al (×2)"}, "after": {"eV_against_the_top_on_the_structures_mesh": -0.14, "parting_Al1–I3_Å": 4.46, "bonded": "Al to 5 Al; I to 2 Al"}}, "at_the_top": {"bonds_to_the_slab_Å": {"Al1–Al(l)": [2.72, 2.81, 3.01, 3.07], "I2–Al(l)": [2.93], "I3–Al(l)": [2.73]}, "own_bonds_Å": {"Al1–I2": 2.66, "Al1–I3": 3.16, "Al1–I4": 2.57}, "bader_charge_e": -1.09, "bader_charges_e": {"Al1": 0.95, "I2": -0.7, "I3": -0.66, "I4": -0.68}, "work_function_eV": {"the_layer_alone": 4.35, "with_it": 4.77}, "wavenumbers_cm-1": "10i 20 24 35 38 45 60 76 90 118 265 305", "structure_Å": "Al1 0.00 0.00 4.42; I2 -2.09 -1.09 5.66; I3 -0.86 2.86 5.47; I4 2.08 -0.41 5.89; Al(l) 0.95 -2.34 2.79; Al(l) -0.38 -0.11 1.72; Al(l) 1.14 1.97 2.76; Al(l) -1.73 2.10 3.00; Al(l) -1.77 -2.21 2.97"}}, "run_times": ["a search for a fragment's layers with the learned potential PET-MAD (114 atoms): 2,377 s on 16 vCPUs (AMD EPYC).", "anneals by molecular dynamics, and relaxations with a learned potential, and not DFT (108 atoms): 143 s on one shared H100.", "relaxations with a learned potential, and not DFT (108 atoms): 1 s on one shared H100.", "rev-vdW-DF2 relaxation of a slab in our DFT code, 2 runs (108 atoms): 69 to 156 s each on 16 vCPUs (AMD EPYC, Intel Xeon).", "rev-vdW-DF2 single point on a slab in our DFT code, with a search for lower electronic states, 4 runs (108 to 112 atoms): 64 to 701 s each on 16 vCPUs (AMD EPYC, Intel Xeon).", "a search for a fragment's poses with the learned potential PET-MAD (112 atoms): 562 s on 16 vCPUs (AMD EPYC).", "a search for a step's saddles with the learned potential PET-MAD (112 atoms): 1,053 s on 16 vCPUs (Intel Xeon).", "rev-vdW-DF2 search for a saddle and its ends in our DFT code, with the learned potential PET-MAD choosing the steps (112 atoms): 1,614 s on 16 vCPUs (Intel Xeon).", "r²SCAN+rVV10 single point on a slab in our DFT code, with a search for lower electronic states, 2 runs (108 to 112 atoms): 127 to 146 s each on 16 vCPUs (AMD EPYC).", "optB88-vdW single point on a slab in our DFT code, with a search for lower electronic states, 2 runs (108 to 112 atoms): 74 to 78 s each on 16 vCPUs (Intel Xeon).", "RPBE single point on a slab in our DFT code, with a search for lower electronic states, 2 runs (108 to 112 atoms): 73 to 95 s each on 16 vCPUs (Intel Xeon).", "rev-vdW-DF2 force constants of an adsorbate by finite differences in our DFT code (112 atoms): 618 s on 16 vCPUs (Intel Xeon)."]}